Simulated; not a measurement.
{"formula": "Rb2Tm2NpS6", "space_group": "C2/m", "property": "magnetic ground state among collinear orders", "method": {"name": "r²SCAN+rVV10", "program": "Our DFT code, and our DFT code for spin–orbit coupling", "known_error": "On compounds of Ce, Yb and the actinides in our tests, it told rightly whether a magnet has a net moment or is an antiferromagnet in 29 of 41, and gave moments to 30 of 43 that have no magnetic order."}, "notes": ["The moments are spins alone, and a site's is that within a sphere whose radius is about 0.4 of its atom's shortest bond.", "The values with spin–orbit coupling rest on a further run, with no atom moved and the spins started along c. All the others leave it out. A small change in an actinide's spin doesn't show that the coupling matters little.", "Tm is calculated as trivalent, with its 4f electrons held in the core, so their moment and levels are left out. Its PAW file is pslibrary's, regenerated with an added f projector that was set by agreement with VASP.", "Tm's empty 4f level may really lie below the conduction band, and narrow the gap.", "A partly filled 5f shell has several states in r²SCAN, and a calculation can end in one that is up to 0.1 eV per atom above the lowest, with another gap and another ranking of the magnetic orders.", "The moments on neptunium are the spins alone, without the orbital moment, which opposes the spin and is usually as large or larger. The real moments on neptunium, and their order, may be quite different, or they may vanish.", "r²SCAN puts the filled 5f levels of neptunium too high and the empty ones too low, so the real gap may be much wider than r²SCAN's.", "With spin–orbit coupling a gap in r²SCAN+rVV10 is usually too narrow, so it needn't be nearer the real one than the gap without.", "The nearest spins form triangles, whose three spins can't all be opposed. So a non-collinear order, which this search leaves out, may be lower."], "caution": "Some of these results are doubtful; see the notes after them.", "values": {"magnetic_order_without_4f_moments": "antiferromagnetic", "kind_of_order_is_decided_in_this_method": true, "net_moment_without_4f_moments_μB_per_formula_unit": 0.0, "site_moments_without_4f_moments_μB": {"Np": [2.93, -2.93]}, "with_spin_orbit": {"sizes_of_spin_moments_without_4f_moments_μB": {"Np": 2.77}}, "without_it_on_the_same_k_points": {"sizes_of_spin_moments_without_4f_moments_μB": {"Np": 2.92}}, "list_of_orders": [{"order": "the ground state's order (spins opposed in 2/3 of the Np–Np pairs at 6.85 Å and all at 8.09 Å)", "energy_meV_per_magnetic_atom": -0.8}, {"order": "spins opposed in 2/3 of the Np–Np pairs at 6.85 Å and none at 8.09 Å", "energy_meV_per_magnetic_atom": -0.7}, {"order": "spins opposed in none of the Np–Np pairs at 6.85 Å and all at 8.09 Å", "energy_meV_per_magnetic_atom": 0.0}, {"order": "parallel spins", "energy_meV_per_magnetic_atom": 0}]}, "structure": {"cell": {"a": 6.842, "b": 11.863, "c": 8.086, "beta": 106.58}, "sites": [["Rb", "4g", 0, 0.1679, 0], ["Tm", "4h", 0, 0.3336, 0.5], ["Np", "2c", 0, 0, 0.5], ["S", "4i", 0.2694, 0, 0.3125], ["S", "8j", 0.2291, 0.1669, 0.6874]], "relaxed_in": "r²SCAN+rVV10", "starting_structure": "a calculated one from the Alexandria database"}, "ground_state": {"method": "r²SCAN+rVV10", "program": "Our DFT code, and our DFT code for spin–orbit coupling", "energy_above_hull_meV_per_atom": 0}, "notes_on_the_results": {"notes": ["By their coarse meshes of k-points, the list's energies can be several meV off.", "Spins are opposed in 2/3 of the Np–Np pairs at 6.85 Å and in all at 8.09 Å. With its spins parallel, the net moment is 3.00 μB per formula unit, which counts the spin outside the spheres too.", "This is the lowest state found from seven collinear starts. The list's distances and energies, per Np, are from rougher runs with fewer k-points, on the structure relaxed from parallel spins. With the full k-points, and relaxed only where that promised a gain, this state lies 0.6 meV per Np below parallel spins. Relaxing this order promised next to no gain, so its structure is the one to which the parallel start relaxed. The list leaves out the state without moments, which lies at +2306.", "The earlier builds can't add it with PAW files that hold 4f electrons in the core. The runs started from the ground state's moments, but not from its filling of the f orbitals, and may have ended in another. The two runs' gaps are 1.45 eV with the coupling and 1.60 eV without it, and the gap that is given adds that change to the ground state's own. The run with the coupling was started afresh, and also from the state without it. The starts ended within 0.1 meV per atom of each other, and the first is given. The spins' common axis was held where it started, and another may be lower in energy."]}}